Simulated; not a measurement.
{"formula": "Sr2NbVO6", "space_group": "I4/m", "property": "magnetocrystalline anisotropy and orbital moments", "method": {"name": "r²SCAN with spin–orbit coupling, by second variation with a local stand-in for r²SCAN's exchange–correlation kernel in the spins' response", "program": "dft", "known_error": "On insulators with first-row d³ or high-spin d⁵ ions in our tests, it missed the measured anisotropy by up to 0.35 meV per magnetic atom."}, "notes": ["The finest k-mesh has 1,344 points, with 140 empty bands and a smearing of 0.1 eV.", "The remaining notes are on the crystal's structure and ground state.", "In our tests on oxides, the gap in r²SCAN with a U missed measured ones by 0.5 eV on average, and was about as often too wide as too narrow.", "r²SCAN+U can choose the wrong magnetic order, or give one to a crystal that really has none.", "With a U, an order of the d orbitals can distort a crystal far more than it really does."], "caution": "Some of these results are doubtful; see the notes after them.", "values": {"anisotropy_constant_MJ_per_m3": null}, "structure": {"cell": {"a": 5.546, "c": 8.082}, "sites": [["Sr", "4d", 0, 0.5, 0.25], ["Nb", "2a", 0, 0, 0], ["V", "2b", 0, 0, 0.5], ["O", "4e", 0, 0, 0.2454], ["O", "8h", 0.2149, 0.2863, 0]], "relaxed_in": "r²SCAN+U (U = 1 eV on V)", "starting_structure": "a calculated one from the Open Quantum Materials Database"}, "ground_state": {"method": "r²SCAN+U", "program": "dft", "energy_above_hull_meV_per_atom": 0, "magnetic_order": "antiferromagnetic"}, "notes_on_the_results": {"notes": ["None of the figures below is given as a value, since r²SCAN loses the gap that the crystal has in its ground state.", "Spin–orbit coupling is added to the collinear state by second variation. In r²SCAN the spin moments within atomic spheres are V ±1.39 μB. This calculation leaves out the U, so its moments and gap differ from the ground state's.", "The spins come out lying in the plane at right angles to c. Along c they cost 0.071 meV per magnetic atom more, so K = −0.091 MJ/m³, to within about 0.016 from the k-points and their smearing.", "Orbital moments within atomic spheres, in second variation, with the spins along c and then along [−0.59 1 0], and positive where parallel to the atom's spin: Nb −0.002 and −0.002; V −0.014 and −0.044 μB.", "In the calculated order, spins are parallel out to 5.55 Å, and opposed in all of the V–V pairs at 5.63 Å and in none at 7.84 Å. The real crystal's pattern can be another.", "The remaining notes are on the crystal's structure and ground state.", "The crystal's relaxation began in space group Fm-3m with 10 atoms in the primitive cell, and didn't keep that symmetry."]}, "run_times": {"this_property": ["r²SCAN single point with force-theorem magnetic anisotropy, 3 runs (20 atoms, spin-polarised): from 41 s (64 k-points) to 5.8 min (168 k-points, 1,344-point k-mesh for the non-self-consistent bands) on 16 vCPUs, summing to 9.5 min.", "pymatgen, Ewald sums of magnetic dipoles: 1 s on 4 vCPUs (AMD EPYC).", "Together these used 2.5 vCPU-hours."]}}